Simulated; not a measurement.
{"what": "Modifying a surface, as before an etch: added HCl, on bare amorphous InGaZnO₄", "coverage": "2 HCl molecules in the cell, which is 1.7 per nm²", "series": "The coverage changes, through 1, 2, 4, 7, 9 and 14 in the cell.", "method": "Plane-wave PAW DFT in our DFT code, with a smooth cutoff centred on 570 eV, a Γ-centred 2×2 mesh, a dipole correction, and Gaussian smearing of 0.02 eV, extrapolated to zero. Slabs and gases were relaxed in r²SCAN+rVV10. RPBE, rev-vdW-DF2 and HSE06 are single points on the r²SCAN+rVV10 structures and lattice, and of those only rev-vdW-DF2 has dispersion. The cell keeps the untreated lattice, so a modified layer can be strained. Energies have no zero-point, thermal or spin–orbit terms, and none is a barrier. Each slab's energy had a search for lower electronic states, spin-polarised ones included (a lighter one in HSE06). Each gas is the lowest of a few shapes, in each functional's own lowest spin, which needn't be the measured ground state.", "starting_surface": "Ga₁₂In₁₂Zn₁₂H₆O₅₁, over 116.4 Å². The slab was cut from a glass that the learned potential PET-MAD-S 1.6 quenched from the melt, and that r²SCAN+rVV10 relaxed to zero stress. Its lower part is held, and carries three split water molecules. That potential placed the water, and annealed the slab, and r²SCAN+rVV10 then chose among several forms. This is one patch of 1.2 nm² of one glass, whose sites differ from each other and from other patches'.", "search": "Basin hopping with short anneals, on the learned potentials PET-MAD-XS and PET-MAD-S (1.6), which have no spin, tried 4,085 structures, with the added atoms on the surface, in its bonds and beneath it. From the lowest, 400 more were tried on another learned potential. The lowest structures at a neighbouring coverage (after a further search) and with other added elements were also tried here, first on a learned potential. The surface's own atoms could move, but none was added or lost. A structure didn't count if a molecule had come off (but for a hydride that hydrogen bonds hold), if two like added atoms had bonded, if one lay among the held atoms, or if it stood over 6 Å above the starting top. DFT calculated 20 of them and relaxed 17, with PET-MAD-S choosing the optimiser's steps. The lowest in this cell needn't be the real surface's form, nor one that it can reach.", "known_errors": "This surface's values haven't been checked against measurements. On elemental metals, r²SCAN+rVV10 overbound 14 measured adatoms by a mean 12% of their bonds (0.41 eV), and RPBE erred by 5%. Against nine measured enthalpies of reactions among main-group gases, the bare electronic energies were off by a mean 2% (0.16 eV) in r²SCAN+rVV10, 8% in RPBE, 5% in rev-vdW-DF2 and 2% in HSE06. Against four of tungsten's fluorides, which also lack spin–orbit coupling, r²SCAN+rVV10 overbound by a mean 7% (0.9 eV). Removal energies haven't been checked against measurements, and aren't etch rates. They can jump by several eV between coverages, with how well the hole heals. Of about 1,600 whose remaining atoms another calculation also reached, a fifth were over 10% lower with the rest in its lowest known form. RPBE's removal energies can be far below the others'. In one test each on Si, TiN and HfO₂, relaxing the slabs in RPBE at its own volume raised them by 1, 5 and 19% (up to 0.65 eV), which closed under a fifth of that difference. A second search, twice as hard and from another seed, ended over 0.05 eV a cell above or below the first in 3 of 78 plain overlayers, and in 33 of 76 rebuilt layers. Those 33 differed by a median 3% of the mean reaction energy (0.04 eV), and four by over 10%. On the same structures and one k-point, VASP differed from our DFT code by a mean 0.7% in both 173 reaction energies (0.01 eV) and 100 removal energies (0.03 eV). Lower structures can still have been missed. A rebuilt layer's shift of levels depends on the structure that its search ended in, which all the methods share. In 76 such layers a second search moved it by a mean 22% (0.24 eV) in r²SCAN+rVV10, and by up to 2 eV, with a change of sign. It moved 78 plain overlayers' shifts by a mean 4%, and seven of those by 0.05 to 0.5 eV.", "lowest_structure_in_r²SCAN+rVV10": "Back bonds broken in the cell: 1. Added atoms that lie beneath a neighbour, other than H on N, O or a halogen: 0. Still whole: 0 of the 2 HCl.", "reaction_energies_eV (negative is downhill)": [{"reaction": "HCl(g) → HCl(surface, split or whole)", "mean_from_the_starting_surface": {"r²SCAN+rVV10": -2.41, "RPBE": -1.71, "rev-vdW-DF2": -2.1, "HSE06": -2.2}, "methods_on_its_sign": "they agree", "mean_from_1_to_2_in_the_cell": {"r²SCAN+rVV10": -2.19, "RPBE": -1.58, "rev-vdW-DF2": -1.91, "HSE06": -2.04}}], "taking_off_an_atom": {"about": "The energy to take one atom of the surface into the gas, alone or with ligands from within 5 Å. PET-MAD-S ranked up to 12 unlike atoms that have enough within that reach, mostly with only their own and the nearest others, and DFT relaxed what the easiest of those left behind. That had no further search, so each value is an upper bound on its reaction's energy in this cell. A lone atom was taken from a modified site. Bonds and moves are net changes, since a like atom can drop into the hole. Only these products were tried.", "from_this_surface": [{"leaves_as": "ZnCl₂(g)", "its_unpaired_electrons_in_r²SCAN+rVV10": 0, "energy_eV": {"r²SCAN+rVV10": 3.57, "RPBE": 1.9, "rev-vdW-DF2": 2.96, "HSE06": 2.82}, "methods_on_the_sign": "they agree", "bonds_cut": {"Ga–Cl": 1, "Zn–O": 3, "Zn–Cl": 1}, "net_bonds_gained_by_the_rest": {"Ga–O": 1}, "its_ligands": "It had 1 of its 2 ligands, and took 1 from other atoms.", "atoms_tried": 2, "largest_move_of_the_rest_Å": 1.79}, {"leaves_as": "H₂O(g)", "its_unpaired_electrons_in_r²SCAN+rVV10": 0, "energy_eV": {"r²SCAN+rVV10": 2.39, "RPBE": 1.6, "rev-vdW-DF2": 2.09, "HSE06": 2.14}, "methods_on_the_sign": "they agree", "bonds_cut": {"Ga–O": 1, "O–H": 1}, "its_ligands": "It had 1 of its 2 ligands, and took 1 from other atoms.", "atoms_tried": 4, "largest_move_of_the_rest_Å": 0.66, "with_the_rest_in_its_lowest_known_form": {"about": "Another calculation reached a lower structure of the remaining atoms, as the surface with O replaced by 2 Cl (1 in the cell). Getting there from this one may take several hops, which weren't calculated.", "energy_eV": {"r²SCAN+rVV10": 1.77, "RPBE": 1.17, "rev-vdW-DF2": 1.52, "HSE06": 1.59}}}]}, "the_modified_layer": {"about": "All in r²SCAN+rVV10, as means over each group. For the surface's own atoms, two numbers are the values before and after the modification. Bonds are judged by distance. A back bond joins two of the starting surface's atoms, other than H and terminal groups, and counts as broken once it's 25% longer or another atom has gone into it. ICOHP (more negative for a stronger covalent bond, and not a bond energy) and the bond order ICOBI come from our DFT code's own, still provisional projection, and compare only between bonds of the same elements. Bader's charges are left out where their basins are in doubt. Löwdin's depend on the projection, and show only trends.", "added_atoms": [{"atoms": "1 Cl, bonded to 1 Ga", "height_over_those_Å": 1.88, "Bader_charge_e": -0.6, "Löwdin_charge_e": -0.26, "Cl–Ga": {"length_Å": 2.146, "ICOHP_eV": -7.19, "ICOBI": 0.9}}, {"atoms": "1 Cl, bonded to 2 Zn", "height_over_those_Å": 1.67, "Bader_charge_e": -0.63, "Löwdin_charge_e": -0.58, "Cl–Zn": {"length_Å": 2.348, "range_Å": [2.29, 2.41], "ICOHP_eV": -1.67, "ICOBI": 0.25}}, {"atoms": "2 H, bonded to 1 O", "height_over_those_Å": 0.02, "Bader_charge_e": 0.6, "Löwdin_charge_e": 0.41, "H–O": {"length_Å": 0.972, "ICOHP_eV": -9.23, "ICOBI": 0.77}}], "lowest_and_highest_added_atom_over_the_starting_top_Å": [-0.42, 0.63], "mean_distance_to_the_nearest_like_added_atom_Å": {"Cl": 4.58, "H": 5.5}, "the_surface's_atoms": [{"atoms": "1 Ga, bonded to 1 Cl of the added atoms", "rise_Å": -0.08, "Bader_charge_e": [1.89, 1.84], "change_of_Löwdin_charge_e": -0.17, "back_bonds_an_atom": {"before": 4.0, "kept": 3.0, "broken": 1.0}, "kept_back_bonds": {"to": "O", "length_Å": [1.881, 1.85], "ICOHP_eV": [-5.54, -5.92], "ICOBI": [0.596, 0.635]}}, {"atoms": "2 O, bonded to 1 H of the added atoms", "rise_Å": 0.27, "Bader_charge_e": [-1.2, -1.23], "change_of_Löwdin_charge_e": 0.04, "back_bonds_an_atom": {"before": 2.0, "kept": 1.5, "broken": 0.5}, "kept_back_bonds": {"to": "Ga, In", "length_Å": [1.864, 1.93], "ICOHP_eV": [-6.54, -5.48], "ICOBI": [0.806, 0.628]}}, {"atoms": "2 Zn, bonded to 1 Cl of the added atoms", "rise_Å": 0.39, "Bader_charge_e": [1.28, 1.3], "change_of_Löwdin_charge_e": -0.01, "back_bonds_an_atom": {"before": 3.0, "kept": 3.0}, "kept_back_bonds": {"to": "O", "length_Å": [1.903, 1.965], "ICOHP_eV": [-2.17, -1.78], "ICOBI": [0.298, 0.23]}}], "broken_back_bonds_in_the_cell": 1}, "levels_eV": {"about": "The edges are the highest filled and lowest empty levels on the mesh, from the vacuum over the top face. The whole slab's are often states of its untreated back, so the upper half's take only levels with a third or more of their weight above about the starting slab's middle, and can jump by 1 eV or more as a level crosses that share. They are a thin slab's, which may be surface states, and aren't the bulk's ionisation energy or electron affinity.", "edges": {"r²SCAN+rVV10": {"before": {"whole_slab": [-7.22, -5.3], "upper_half": [-7.22, -5.3]}, "after": {"whole_slab": [-7.23, -5.47], "upper_half": [-7.23, -5.47]}}, "HSE06": {"before": {"whole_slab": [-8.01, -4.99], "upper_half": [-8.01, -4.99]}, "after": {"whole_slab": [-8.09, -5.19], "upper_half": [-8.09, -5.19]}}}, "rise_of_the_vacuum_level_over_the_held_atoms'_potential": {"r²SCAN+rVV10": 0.21, "RPBE": 0.24, "rev-vdW-DF2": 0.2, "HSE06": 0.23}}, "other_structures": {"others_that_r²SCAN+rVV10_relaxed_to_within_0.01_to_0.2_eV_a_cell": 4, "some_with_other_sites_or_bonds (which needn't be the next lowest)": [{"r²SCAN+rVV10_energy_above_this_one_eV_a_cell": 0.05, "added_atoms": "2 H bonded to 1 O; 1 Cl bonded to 1 Ga; 1 Cl bonded to 2 Zn. Broken bonds of the surface's own: 0."}]}, "structure": {"about": "Relaxed in r²SCAN+rVV10, in Cartesian Å, and without its 65 deepest atoms.", "cell": [[10.829, 0.0, 0.0], [0.318, 10.751, 0.0], [0.0, 0.0, 31.0]], "added": ["H 7.03 7.16 13.98", "Cl 10.26 9.90 13.69", "Cl 5.75 9.21 13.34", "H 10.48 3.01 12.93"], "others": ["O 7.64 6.44 13.79", "O 0.34 3.69 13.09", "O 10.46 6.80 12.46", "O 3.91 3.46 12.43", "Ga 8.56 6.67 12.30", "Zn 0.62 8.39 12.25", "In 2.05 2.99 12.05", "Ga 10.79 5.12 11.89", "Zn 9.11 0.12 11.79", "O 2.44 8.69 11.72", "O 8.96 4.94 11.59", "O 9.46 2.01 11.46", "Ga 6.78 9.19 11.46", "O 7.65 10.73 11.02", "O 7.98 7.82 11.01", "O 1.34 1.44 11.00", "Ga 8.29 3.36 10.99", "Zn 1.83 10.33 10.96", "O 6.55 2.92 10.94", "Ga 4.75 3.35 10.85", "O 10.68 9.62 10.78", "O 1.33 4.66 10.77", "Zn 3.82 8.45 10.45", "O 5.69 8.57 10.08", "O 4.34 1.74 9.91", "In 6.42 1.23 9.62", "In 10.62 1.98 9.61", "O 4.32 4.63 9.60"]}, "run_times": ["r²SCAN+rVV10 relaxation of the starting surface in our DFT code, with other functionals' single points (93 atoms): 1,005 s on 16 vCPUs (Intel Xeon).", "r²SCAN+rVV10 relaxations of a gas in our DFT code, with other functionals' single points, 3 runs (2 to 3 atoms): 291 to 800 s each on 8 vCPUs (AMD EPYC).", "relaxations with the treatment undone, on the learned potential PET-MAD-S (1.6): 25 s on 16 vCPUs (Intel Xeon 6975P-C).", "HSE06 single points in our DFT code, from r²SCAN+rVV10's states (93 atoms): 36 s on one H200.", "basin hopping on the learned potentials PET-MAD-XS and PET-MAD-S (1.6), 3 runs (97 atoms): 719 to 1,455 s each on 16 vCPUs (AMD EPYC).", "random changes to structures, with no calculation, 2 runs: 5 s each on 4 vCPUs (Intel Xeon).", "relaxations with a learned potential, and not DFT, 4 runs (97 atoms): 2 to 35 s each on one shared H100.", "r²SCAN+rVV10 relaxations of a coverage's candidates in our DFT code, with other functionals' single points (97 atoms): 3,597 s on 16 vCPUs (Intel Xeon).", "r²SCAN+rVV10 relaxations of the surfaces that products leave behind, in our DFT code, with other functionals' single points (94 atoms): 1,293 s on 16 vCPUs (AMD EPYC).", "HSE06 single points in our DFT code, from r²SCAN+rVV10's states (97 atoms): 4,103 s on 32 vCPUs (Intel Xeon)."]}